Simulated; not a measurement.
{"material": "monolayer SnSe on Hf(10-10)", "family": "contacts to monolayer semiconductors", "design": {"channel": "SnSe", "contact": "Hf", "face": "(10-10)"}, "system": "monolayer SnSe on Hf(10-10)", "channel": "SnSe", "contact": "Hf", "contact_structure": "hcp", "contact_face": "(10-10)", "method": "One unstrained sheet on a slab of the contact, relaxed in r²SCAN+rVV10 by our DFT code, with 0.1 eV of Gaussian smearing, from a structure that the learned potential PET-MAD had chosen and relaxed. The Fermi level and the electrostatic potential are from r²SCAN+rVV10 single points in our DFT code. The work of separation is from r²SCAN+rVV10 single points on the whole and its two parts, in our DFT code. The free sheet's HSE06 band edges, from our DFT code, with corrections for spin–orbit coupling and the k-mesh from r²SCAN+rVV10 in VASP 6.6.1 (our patched build), are placed by the electrostatic potential at the sheet's innermost atoms. The values are the cells' weighted mean.", "check_against_measurements": {"summary": "Against published spectra of 18 monolayers on clean conductors (such as those of Bruix et al.), hole barriers were 0.20 eV off (root mean square, and 0.64 at worst), and the change from one channel to another 0.13 eV off, while three monolayer transistors' electron barriers (Xing et al. and Liu et al.) were 0.16 to 0.63 eV under the calculated ones. The change from one contact to another is much less sure: in those spectra it was 0.23 eV off, no better than predicting no change (0.20), and in devices, mostly of thicker flakes that were calculated as one sheet, it was 0.34 eV off against 0.42, a gain that rests on one laboratory's series, with only 5 of 14 large calculated changes measured at half their size or more. One more measured contact gave no result, as its relaxation didn't settle. A later comparison, with one spectrum each of MoSSe, WSSe, PtTe₂, phosphorene, arsenene and PbI₂ (such as that of Sakano et al.), was worse: their hole barriers were 0.38 eV off (0.73 for phosphorene), and a change of channel 0.41 eV, against 0.73 for predicting none. Beyond those, only the dichalcogenides of Mo and W, PtSe₂, InSe and GaSe were compared. The other properties, the metallic compounds and most of the other contacts weren't.", "properties": {"electron barrier": {"bar": "missed, with an error of 0.23 eV in a change of contact in spectra, against 0.20 for predicting no change, though it met the bar in devices and, over all the spectra, for a change of channel", "least_change_taken_as_resolved": "0.45 eV"}, "hole barrier": {"bar": "missed, with an error of 0.23 eV in a change of contact in spectra, against 0.20 for predicting no change, though it met the bar in devices and, over all the spectra, for a change of channel", "least_change_taken_as_resolved": "0.45 eV"}}, "failed": {"a barrier's change between two contacts, against spectra": "an error in a change of 0.23 eV, against a bar of 0.40 and 0.20 for predicting no change, though it beat that against devices"}}, "limits": "This is an ideal, clean and static contact to an undoped sheet, unlike a metal that is evaporated straight onto one. The free sheet's edges are moved rigidly, which leaves out the contact's screening of the gap and the mixing of their states. Barriers read from transistors can be far lower. Only pure Fe, Co and Ni have spin, and no charge density wave is looked for, though a contact's free top layer can relax into one. The sheet can shift one thin slab's work function by up to about 0.3 eV.", "caution": "Some of these results are doubtful; see the notes after them.", "definitions": "The electron barrier is the sheet's conduction edge less the Fermi level, and the hole barrier the Fermi level less its valence edge. The spacing is between the two facing planes of atoms. Each element of the sheet's lower face counts as a plane of its own, and the spacing is to the mean height of whichever lies lower. The work of separation parts the two without letting either relax.", "free_sheet": {"structure": "puckered", "lattice_A": [4.163, 4.5], "ionisation_energy_eV": 4.752, "electron_affinity_eV": 3.206}, "values": {"electron_barrier_eV": 0.825, "hole_barrier_eV": 0.72, "work_function_of_slab_underside_eV": 3.92, "vacuum_level_change_on_adding_sheet_eV": 1.092, "rigid_work_of_separation_J_per_m2": 4.133, "spacing_between_outer_planes_A": 1.682}, "cells": [{"contact_thickness": "8 planes", "contact_strains": [0.0187, -0.043], "area_A2": 93.68, "weight": 0.5, "values": {"electron_barrier_eV": 0.89, "hole_barrier_eV": 0.655, "work_function_of_slab_underside_eV": 3.901, "vacuum_level_change_on_adding_sheet_eV": 1.173, "rigid_work_of_separation_J_per_m2": 4.066, "spacing_between_outer_planes_A": 1.734}, "largest_force_eV_per_A": 0.035, "structure_from_learned_potential": {"cell_A": [[-8.326, 4.5, 0.0], [-4.163, -9.0, 0.0], [0.0, 0.0, 29.037]], "symbols": ["Sn", "Sn", "Se", "Se", "Sn", "Sn", "Se", "Se", "Sn", "Sn", "Se", "Se", "Sn", "Sn", "Se", "Se", "Sn", "Sn", "Se", "Se", "Hf", "Hf", "Hf", "Hf", "Hf", "Hf", "Hf", "Hf", "Hf", "Hf", "Hf", "Hf", "Hf", "Hf", "Hf", "Hf", "Hf", "Hf", "Hf", "Hf", "Hf", "Hf", "Hf", "Hf", "Hf", "Hf", "Hf", "Hf", "Hf", "Hf", "Hf", "Hf", "Hf", "Hf", "Hf", "Hf", "Hf", "Hf", "Hf", "Hf", "Hf", "Hf", "Hf", "Hf", "Hf", "Hf", "Hf", "Hf"], "positions_A": [[-9.086, -3.555, 18.02], [-5.932, -1.623, 21.321], [-7.468, -3.77, 22.037], [-6.416, -2.869, 18.368], [-8.303, 0.089, 18.737], [-6.366, 2.617, 20.736], [-8.609, 1.154, 21.078], [-7.598, 2.826, 17.968], [-5.383, -5.531, 18.283], [-2.01, -0.895, 21.504], [-3.761, -2.906, 21.688], [-2.799, -2.879, 17.986], [-5.229, 0.013, 17.991], [-1.689, 3.054, 21.644], [-3.63, 1.32, 21.885], [-3.895, 2.853, 18.273], [-2.121, -0.302, 18.565], [2.969, 1.798, 20.646], [0.924, 0.426, 21.588], [1.064, 2.234, 17.333], [-7.56, -1.424, 16.292], [-5.569, 2.95, 16.22], [-4.817, -2.939, 16.241], [-2.811, 1.397, 16.206], [-2.005, -4.616, 16.244], [-0.049, 0.11, 16.229], [-7.986, 1.497, 15.393], [-9.88, -3.11, 15.243], [-5.19, -0.017, 15.12], [-7.238, -4.534, 15.713], [-2.371, -1.536, 15.428], [-4.616, -5.919, 15.242], [-9.02, -0.75, 13.516], [-6.939, 3.75, 13.516], [-6.245, -2.25, 13.516], [-4.163, 2.25, 13.516], [-3.469, -3.75, 13.516], [-1.388, 0.75, 13.516], [-9.367, 2.25, 12.518], [-11.449, -2.25, 12.518], [-6.592, 0.75, 12.518], [-8.673, -3.75, 12.518], [-3.816, -0.75, 12.518], [-5.898, -5.25, 12.518], [-2.082, -4.5, 10.729], [0.0, 0.0, 10.729], [-7.632, -1.5, 10.729], [-5.551, 3.0, 10.729], [-4.857, -3.0, 10.729], [-2.775, 1.5, 10.729], [-2.428, -1.5, 9.709], [-4.51, -6.0, 9.709], [-7.979, 1.5, 9.709], [-10.061, -3.0, 9.709], [-5.204, 0.0, 9.709], [-7.286, -4.5, 9.709], [-3.469, -3.75, 7.957], [-1.388, 0.75, 7.957], [-9.02, -0.75, 7.957], [-6.939, 3.75, 7.957], [-6.245, -2.25, 7.957], [-4.163, 2.25, 7.957], [-3.816, -0.75, 7.0], [-5.898, -5.25, 7.0], [-1.041, -2.25, 7.0], [-3.122, -6.75, 7.0], [-6.592, 0.75, 7.0], [-8.673, -3.75, 7.0]]}, "structure_after_dft": {"cell_A": [[-8.326, 4.5, 0.0], [-4.163, -9.0, 0.0], [0.0, 0.0, 29.037]], "symbols": ["Sn", "Sn", "Se", "Se", "Sn", "Sn", "Se", "Se", "Sn", "Sn", "Se", "Se", "Sn", "Sn", "Se", "Se", "Sn", "Sn", "Se", "Se", "Hf", "Hf", "Hf", "Hf", "Hf", "Hf", "Hf", "Hf", "Hf", "Hf", "Hf", "Hf", "Hf", "Hf", "Hf", "Hf", "Hf", "Hf", "Hf", "Hf", "Hf", "Hf", "Hf", "Hf", "Hf", "Hf", "Hf", "Hf", "Hf", "Hf", "Hf", "Hf", "Hf", "Hf", "Hf", "Hf", "Hf", "Hf", "Hf", "Hf", "Hf", "Hf", "Hf", "Hf", "Hf", "Hf", "Hf", "Hf"], "positions_A": [[-9.026, -3.676, 17.952], [-6.009, -1.61, 21.153], [-7.68, -3.627, 21.961], [-6.411, -2.901, 18.497], [-8.401, -0.017, 18.995], [-6.435, 2.888, 20.698], [-8.592, 1.342, 21.184], [-7.746, 2.684, 17.788], [-5.593, -5.715, 18.254], [-2.173, -0.793, 21.632], [-3.859, -2.851, 21.731], [-2.896, -2.823, 18.009], [-5.048, -0.093, 17.977], [-1.864, 3.17, 21.488], [-3.833, 1.467, 21.858], [-4.163, 2.684, 18.441], [-2.129, -0.194, 18.696], [2.85, 2.009, 20.556], [0.741, 0.72, 21.414], [1.102, 2.435, 17.458], [-7.496, -1.342, 16.454], [-5.573, 2.904, 16.199], [-4.93, -3.004, 16.281], [-2.858, 1.466, 16.237], [-1.929, -4.508, 16.24], [-0.01, 0.286, 16.416], [-7.989, 1.507, 15.218], [-9.975, -2.996, 15.22], [-5.186, -0.05, 15.111], [-7.316, -4.483, 15.212], [-2.429, -1.538, 15.565], [-4.576, -5.943, 15.229], [-9.02, -0.75, 13.507], [-6.939, 3.75, 13.507], [-6.245, -2.25, 13.507], [-4.163, 2.25, 13.507], [-3.469, -3.75, 13.507], [-1.388, 0.75, 13.507], [-9.367, 2.25, 12.499], [-11.449, -2.25, 12.499], [-6.592, 0.75, 12.499], [-8.673, -3.75, 12.499], [-3.816, -0.75, 12.499], [-5.898, -5.25, 12.499], [-2.082, -4.5, 10.726], [0.0, 0.0, 10.726], [-7.632, -1.5, 10.726], [-5.551, 3.0, 10.726], [-4.857, -3.0, 10.726], [-2.775, 1.5, 10.726], [-2.428, -1.5, 9.735], [-4.51, -6.0, 9.735], [-7.979, 1.5, 9.735], [-10.061, -3.0, 9.735], [-5.204, 0.0, 9.735], [-7.286, -4.5, 9.735], [-3.469, -3.75, 7.962], [-1.388, 0.75, 7.962], [-9.02, -0.75, 7.962], [-6.939, 3.75, 7.962], [-6.245, -2.25, 7.962], [-4.163, 2.25, 7.962], [-3.816, -0.75, 7.058], [-5.898, -5.25, 7.058], [-1.041, -2.25, 7.058], [-3.122, -6.75, 7.058], [-6.592, 0.75, 7.058], [-8.673, -3.75, 7.058]]}}, {"contact_thickness": "10 planes", "contact_strains": [0.0187, -0.043], "area_A2": 93.68, "weight": 0.5, "values": {"electron_barrier_eV": 0.76, "hole_barrier_eV": 0.785, "work_function_of_slab_underside_eV": 3.939, "vacuum_level_change_on_adding_sheet_eV": 1.012, "rigid_work_of_separation_J_per_m2": 4.2, "spacing_between_outer_planes_A": 1.63}, "largest_force_eV_per_A": 0.039, "structure_from_learned_potential": {"cell_A": [[-8.326, 4.5, 0.0], [-4.163, -9.0, 0.0], [0.0, 0.0, 31.826]], "symbols": ["Sn", "Sn", "Se", "Se", "Sn", "Sn", "Se", "Se", "Sn", "Sn", "Se", "Se", "Sn", "Sn", "Se", "Se", "Sn", "Sn", "Se", "Se", "Hf", "Hf", "Hf", "Hf", "Hf", "Hf", "Hf", "Hf", "Hf", "Hf", "Hf", "Hf", "Hf", "Hf", "Hf", "Hf", "Hf", "Hf", "Hf", "Hf", "Hf", "Hf", "Hf", "Hf", "Hf", "Hf", "Hf", "Hf", "Hf", "Hf", "Hf", "Hf", "Hf", "Hf", "Hf", "Hf", "Hf", "Hf", "Hf", "Hf", "Hf", "Hf", "Hf", "Hf", "Hf", "Hf", "Hf", "Hf", "Hf", "Hf", "Hf", "Hf", "Hf", "Hf", "Hf", "Hf", "Hf", "Hf", "Hf", "Hf"], "positions_A": [[-9.077, -3.562, 20.798], [-5.955, -1.637, 24.106], [-7.471, -3.786, 24.826], [-6.412, -2.88, 21.146], [-8.297, 0.066, 21.529], [-6.375, 2.607, 23.505], [-8.614, 1.148, 23.864], [-7.605, 2.825, 20.75], [-5.387, -5.566, 21.062], [-2.026, -0.902, 24.259], [-3.772, -2.909, 24.482], [-2.804, -2.885, 20.76], [-5.222, 0.014, 20.78], [-1.706, 3.037, 24.424], [-3.65, 1.311, 24.677], [-3.896, 2.857, 21.06], [-2.133, -0.303, 21.328], [2.968, 1.76, 23.398], [0.917, 0.411, 24.376], [1.071, 2.232, 20.107], [-7.554, -1.429, 19.074], [-5.569, 2.951, 19.014], [-4.814, -2.945, 19.019], [-2.806, 1.404, 18.978], [-2.0, -4.618, 19.022], [-0.052, 0.11, 19.008], [-7.974, 1.488, 18.18], [-9.878, -3.116, 18.034], [-5.181, -0.019, 17.909], [-7.24, -4.53, 18.486], [-2.366, -1.542, 18.199], [-4.612, -5.92, 18.026], [-9.02, -0.75, 16.302], [-6.939, 3.75, 16.302], [-6.245, -2.25, 16.302], [-4.163, 2.25, 16.302], [-3.469, -3.75, 16.302], [-1.388, 0.75, 16.302], [-9.367, 2.25, 15.311], [-11.449, -2.25, 15.311], [-6.592, 0.75, 15.311], [-8.673, -3.75, 15.311], [-3.816, -0.75, 15.311], [-5.898, -5.25, 15.311], [-2.082, -4.5, 13.499], [0.0, 0.0, 13.499], [-7.632, -1.5, 13.499], [-5.551, 3.0, 13.499], [-4.857, -3.0, 13.499], [-2.775, 1.5, 13.499], [-2.428, -1.5, 12.527], [-4.51, -6.0, 12.527], [-7.979, 1.5, 12.527], [-10.061, -3.0, 12.527], [-5.204, 0.0, 12.527], [-7.286, -4.5, 12.527], [-3.469, -3.75, 10.726], [-1.388, 0.75, 10.726], [-9.02, -0.75, 10.726], [-6.939, 3.75, 10.726], [-6.245, -2.25, 10.726], [-4.163, 2.25, 10.726], [-3.816, -0.75, 9.706], [-5.898, -5.25, 9.706], [-1.041, -2.25, 9.706], [-3.122, -6.75, 9.706], [-6.592, 0.75, 9.706], [-8.673, -3.75, 9.706], [-4.857, -3.0, 7.958], [-2.775, 1.5, 7.958], [-2.082, -4.5, 7.958], [0.0, 0.0, 7.958], [-7.632, -1.5, 7.958], [-5.551, 3.0, 7.958], [-5.204, 0.0, 7.0], [-7.286, -4.5, 7.0], [-2.428, -1.5, 7.0], [-4.51, -6.0, 7.0], [-7.979, 1.5, 7.0], [-10.061, -3.0, 7.0]]}, "structure_after_dft": {"cell_A": [[-8.326, 4.5, 0.0], [-4.163, -9.0, 0.0], [0.0, 0.0, 31.826]], "symbols": ["Sn", "Sn", "Se", "Se", "Sn", "Sn", "Se", "Se", "Sn", "Sn", "Se", "Se", "Sn", "Sn", "Se", "Se", "Sn", "Sn", "Se", "Se", "Hf", "Hf", "Hf", "Hf", "Hf", "Hf", "Hf", "Hf", "Hf", "Hf", "Hf", "Hf", "Hf", "Hf", "Hf", "Hf", "Hf", "Hf", "Hf", "Hf", "Hf", "Hf", "Hf", "Hf", "Hf", "Hf", "Hf", "Hf", "Hf", "Hf", "Hf", "Hf", "Hf", "Hf", "Hf", "Hf", "Hf", "Hf", "Hf", "Hf", "Hf", "Hf", "Hf", "Hf", "Hf", "Hf", "Hf", "Hf", "Hf", "Hf", "Hf", "Hf", "Hf", "Hf", "Hf", "Hf", "Hf", "Hf", "Hf", "Hf"], "positions_A": [[-9.329, -3.639, 20.811], [-5.974, -1.662, 23.762], [-7.644, -3.587, 24.706], [-6.504, -3.06, 21.013], [-8.321, -0.073, 21.849], [-6.399, 2.988, 23.39], [-8.522, 1.44, 23.974], [-7.979, 2.559, 20.366], [-5.567, -5.956, 21.172], [-2.164, -0.816, 24.391], [-3.853, -2.875, 24.426], [-2.934, -2.835, 20.808], [-5.03, -0.118, 20.72], [-2.04, 3.073, 24.379], [-4.111, 1.459, 24.489], [-4.129, 2.824, 21.036], [-2.14, -0.164, 21.472], [2.823, 2.092, 23.444], [0.844, 0.754, 24.437], [1.08, 2.637, 20.204], [-7.527, -1.358, 19.158], [-5.668, 2.937, 18.938], [-4.835, -2.956, 18.974], [-2.844, 1.459, 18.99], [-1.883, -4.424, 18.98], [0.018, 0.384, 19.292], [-7.947, 1.482, 17.897], [-9.988, -2.988, 18.011], [-5.154, -0.06, 17.867], [-7.325, -4.507, 18.581], [-2.267, -1.498, 18.41], [-4.621, -5.902, 17.988], [-9.02, -0.75, 16.293], [-6.939, 3.75, 16.293], [-6.245, -2.25, 16.293], [-4.163, 2.25, 16.293], [-3.469, -3.75, 16.293], [-1.388, 0.75, 16.293], [-9.367, 2.25, 15.293], [-11.449, -2.25, 15.293], [-6.592, 0.75, 15.293], [-8.673, -3.75, 15.293], [-3.816, -0.75, 15.293], [-5.898, -5.25, 15.293], [-2.082, -4.5, 13.496], [0.0, 0.0, 13.496], [-7.632, -1.5, 13.496], [-5.551, 3.0, 13.496], [-4.857, -3.0, 13.496], [-2.775, 1.5, 13.496], [-2.428, -1.5, 12.528], [-4.51, -6.0, 12.528], [-7.979, 1.5, 12.528], [-10.061, -3.0, 12.528], [-5.204, 0.0, 12.528], [-7.286, -4.5, 12.528], [-3.469, -3.75, 10.719], [-1.388, 0.75, 10.719], [-9.02, -0.75, 10.719], [-6.939, 3.75, 10.719], [-6.245, -2.25, 10.719], [-4.163, 2.25, 10.719], [-3.816, -0.75, 9.739], [-5.898, -5.25, 9.739], [-1.041, -2.25, 9.739], [-3.122, -6.75, 9.739], [-6.592, 0.75, 9.739], [-8.673, -3.75, 9.739], [-4.857, -3.0, 7.963], [-2.775, 1.5, 7.963], [-2.082, -4.5, 7.963], [0.0, 0.0, 7.963], [-7.632, -1.5, 7.963], [-5.551, 3.0, 7.963], [-5.204, 0.0, 7.069], [-7.286, -4.5, 7.069], [-2.428, -1.5, 7.069], [-4.51, -6.0, 7.069], [-7.979, 1.5, 7.069], [-10.061, -3.0, 7.069]]}}], "notes_on_the_results": {"notes": ["in the first cell, the atoms of the sheet's lowest plane lie from 1.15 to 2.19 Å over the contact's top plane, and the barriers are means over places that differ by up to 0.52 eV", "in the second cell, the contact's top atoms have rearranged, by up to 0.46 Å over the learned potential's relaxation and DFT's, while the slab's underside was held flat, so the barriers and the step in the vacuum level include any change that this makes in the contact", "in the second cell, the atoms of the sheet's lowest plane lie from 1.15 to 1.98 Å over the contact's top plane, and the barriers are means over places that differ by up to 0.58 eV", "a bond in the sheet has changed by over 10%, so the barriers only say where the free sheet's edges would lie"]}, "run_times": ["starting structure from the learned potential PET-MAD, 2 runs (68 to 80 atoms): 64 to 66 s each on 16 vCPUs (AMD EPYC, Intel Xeon).", "r²SCAN+rVV10 relaxation in our DFT code, 2 runs (68 to 80 atoms): 2,906 to 5,448 s each on 16 vCPUs (AMD EPYC).", "r²SCAN+rVV10 single point in our DFT code, 2 runs (68 to 80 atoms): 152 to 243 s each on 60 vCPUs (AMD EPYC).", "r²SCAN+rVV10 single points on the whole and its two parts in our DFT code, 2 runs (68 to 80 atoms): 316 to 457 s each on 16 vCPUs (AMD EPYC)."]}